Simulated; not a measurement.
{"formula": "FePdBr6", "space_group": "C2/m", "property": "relaxed structure and formation energy", "method": {"name": "r²SCAN+U+rVV10 (U = 2.5 eV on Fe)", "program": "dft", "known_error": "On oxides and halides with a U in our tests, it missed measured formation enthalpies by 0.03 eV per atom and volumes by 2% on average. Its competing phases and elements may have used any of our builds. Put on one zero, their energies agreed within 0.13 meV per atom in nine of ten, but about one magnetic run in fifty ended in another state."}, "notes": ["A learned potential took the relaxation's first steps, and DFT finished it. No distortion of lower symmetry was looked for, except any that an order of spins or orbitals brings, so the crystal may be unstable against one.", "The hull is built from a list of measured and predicted phases of these elements, in the same method. Most of those were relaxed by a learned potential and then loosely by DFT, which in a few left the potential's cell as it was.", "The energies of the metals with a U, and of O₂, F₂ and Cl₂, each have a shift that is fitted to measured formation enthalpies.", "A label such as Br1 counts that element's sites, in the structure's order.", "Our list of phases has no other structure of this formula, so none was compared.", "Its gap is called direct or indirect in the zone of the magnetic cell, which is twice as large as the crystal's primitive cell and folds its bands.", "r²SCAN+U+rVV10 can choose the wrong magnetic order, or give one to a crystal that really has none."], "caution": "Some of these results are doubtful; see the notes after them.", "values": {"formation_energy_eV_per_atom": -0.443, "energy_above_hull_meV_per_atom": 62, "band_gap_eV": 0.32, "gap_is_direct": false, "least_direct_gap_eV": 0.41, "density_g_per_cm3": 5.11, "volume_Å3_per_atom": 26.08, "magnetic_order": "antiferromagnetic", "kind_of_order_is_decided_in_this_method": true, "net_moment_μB_per_formula_unit": 0.0, "dimensions_of_bonding": 2, "is_polar": false, "nearest_neighbours_Å": {"Pd–Br": 2.48, "Fe–Br": 2.52}, "neighbours": {"Fe": "6 Br (2 at 2.52 and 4 at 2.56 Å) [FeBr₆ octahedron, angles 85 to 95°]", "Pd": "6 Br (4 at 2.48 and 2 at 2.68 Å) [PdBr₆ octahedron]", "Br1": "1 Fe at 2.52 Å and 1 Pd at 2.68 Å (Fe–Br–Pd 180°)", "Br2": "1 Pd at 2.48 Å and 1 Fe at 2.56 Å (Pd–Br–Fe 93°)"}, "shortest_distances_of_other_pairs_Å": {"Fe–Pd": 3.66}, "lowest_mixture_of_other_formulas": [{"formula": "FeBr3", "space_group": "R-3", "share_of_atoms": 0.5, "formation_energy_eV_per_atom": -0.658, "structure_is_from": "the Materials Project"}, {"formula": "PdBr3", "space_group": "C2/c", "share_of_atoms": 0.5, "formation_energy_eV_per_atom": -0.351, "structure_is_by_analogy": true}], "energy_above_that_mixture_meV_per_atom": 62}, "structure": {"cell": {"a": 6.345, "b": 10.977, "c": 6.362, "beta": 109.68}, "sites": [["Fe", "2a", 0, 0, 0], ["Pd", "2d", 0, 0.5, 0.5], ["Br", "4i", 0.2406, 0, 0.7564], ["Br", "8j", 0.2408, 0.3418, 0.7445]], "relaxed_in": "r²SCAN+U+rVV10 (U = 2.5 eV on Fe)", "before_relaxation": {"source": "a calculated one from the Alexandria database", "space_group": "C2/m", "cell": {"a": 6.5, "b": 12.175, "c": 6.522, "beta": 110.79}, "sites": [["Fe", "2a", 0, 0, 0], ["Pd", "2d", 0, 0.5, 0.5], ["Br", "4i", 0.2207, 0, 0.7772], ["Br", "8j", 0.2375, 0.3568, 0.7398]]}}, "notes_on_the_results": {"notes": ["Through its 6 Br, Fe shares edges with 2 Pd, and corners with 2 Pd. Through its 6 Br, Pd shares edges with 2 Fe, and corners with 2 Fe.", "The strongest bonds, judged by their lengths, form layers, and the shortest contact between those is Br–Br at 3.74 Å.", "The formation energy is relative to Fe's fitted energy, fcc Pd (ferromagnetic in r²SCAN+rVV10, unlike the real metal; the moments lower that metal by about 10 meV per Pd atom) and solid Br₂.", "Occupations of the d shells' natural orbitals, out of 1 for each spin, with U = 2.5 eV on Fe: Fe, majority 1.00 × 4, 0.98 and minority 0.51, 0.32, 0.10, 0.09, 0.05.", "The electrons with a U may settle in several states, and this is the lowest that a search found in this cell.", "The crystal has moments on Pd, which has no U, and in our tests on such compounds the gap in r²SCAN+U+rVV10 was typically a third of HSE06's."]}, "run_times": {"relaxation_and_ground_state": ["The learned potential PET-OMat, first guess at the structure, which DFT may not use (8 atoms): 10 s on 4 vCPUs (AMD EPYC).", "r²SCAN+U+rVV10 single point, 8 runs: from 10 s (8 atoms, 63 k-points, light settings) to 30 s (8 atoms, 63 k-points, spin-polarised, light settings) on 4 vCPUs (Intel Xeon), summing to 2.6 min.", "r²SCAN+U+rVV10 single point, 17 runs (spin-polarised): from 6 s (8 atoms, 192 k-points) to 36 s (16 atoms, 32 k-points, light settings) on 16 vCPUs, summing to 4.1 min.", "r²SCAN+U+rVV10 search for the lowest filling of the orbitals, 2 runs (spin-polarised, light settings): 32 s (8 atoms, 12 k-points) and 51 s (16 atoms, 8 k-points) on 4 vCPUs (Intel Xeon).", "r²SCAN+U+rVV10 relaxation, 4 runs (spin-polarised): from 18 s (8 atoms, 100 k-points, 4 steps) to 38 s (8 atoms, 192 k-points, 8 steps) on 16 vCPUs (Intel Xeon), summing to 97 s.", "r²SCAN+U+rVV10 single point, 3 runs (8 atoms, spin-polarised, light settings): from 44 s to 63 s (both of those: 80 k-points) on 4 vCPUs (Intel Xeon), summing to 2.8 min.", "r²SCAN+U+rVV10 single point with band energies, 4 runs (16 atoms, 96 k-points, spin-polarised): from 15 s (bands at 10 k-points) to 42 s (bands at 48 k-points) on 16 vCPUs (Intel Xeon), summing to 2.1 min.", "Together these used 2.6 vCPU-hours."]}}